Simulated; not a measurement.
{"formula": "Gd2O3", "space_group": "Ia-3", "property": "relaxed structure and ground state", "method": {"name": "PBE+D3", "program": "dft", "in_general": "The crystal is relaxed with density functional theory in a plane-wave PAW code, using PBE+D3, with spin. That is PBE, a GGA functional, with the D3(BJ) correction for dispersion forces. DFT starts from a learned potential's guess (PET-MAD or PET-OMat) where that lies near the starting structure, and from the starting structure too where the guess goes far. A few collinear magnetic orders are tried wherever a moment survives, and the relaxation keeps the starting symmetry unless such an order lowers it. All this is at 0 K, for perfectly ordered crystals, without zero-point energy, spin–orbit coupling or a Hubbard U."}, "values": {"volume_Å3_per_atom": 15.66, "density_g_per_cm3": 7.69, "formation_energy_eV_per_atom": -3.532, "band_gap_eV": 3.16, "least_direct_gap_eV": 3.22, "magnetic_order": "ferrimagnetic", "net_spin_moment_μB_per_formula_unit": 0.0, "largest_atomic_spin_moment_μB": 6.79}, "structure": {"cell": {"a": 10.78}, "sites": [["Gd", "8a", 0, 0, 0], ["Gd", "24d", 0.281, 0, 0.25], ["O", "48e", 0.0992, 0.1412, 0.629]], "relaxed_in": "PBE+D3", "starting_structure": "a measured one from the Crystallography Open Database", "before_relaxation": {"space_group": "Ia-3", "cell": {"a": 10.811}, "sites": [["Gd", "8a", 0, 0, 0], ["Gd", "24d", 0.2793, 0, 0.25], ["O", "48e", 0.0986, 0.139, 0.624]]}}, "measured": ["Measured at 293 K: a = 10.811 Å (Delacotte et al., Chemistry of Materials, 2022; COD 4004084). The relaxed volume is 0.9% smaller. In the measured cell, the relaxed fractional coordinates put every atom within 0.06 Å of its measured place."], "notes_on_the_results": {"notes": ["Relaxed Gd₂O₃: space group Ia-3, 40 atoms in the primitive cell, 15.66 Å³ per atom, 7.69 g/cm³", "Neighbours: Gd1 has 6 O at 2.32 Å [GdO₆ octahedron, angles 79 to 101°]. Gd2 has 6 O (2 at 2.28, 2 at 2.30 and 2 at 2.38 Å). O has 4 Gd at 2.28 to 2.38 Å. The shortest Gd–Gd distance is 3.58 Å.", "Formation energy: −3.532 eV per atom, from hcp Gd (space group P6_3/mmc, antiferromagnetic in PBE+D3, unlike the real metal) and O₂ molecules.", "Magnetism: undecided, since the lowest states are too close to rank with confidence. One has a net moment of 3.5 μB per formula unit, and the results here are for another, which is ferrimagnetic, with no net moment. Its opposed Gd moments are equal, as in an antiferromagnet, and it counts as ferrimagnetic only because no symmetry relates their sites. Spins are opposed in 2/3 of the Gd1–Gd2 pairs at 3.58 Å and in 2/3 of the Gd2–Gd2 pairs at 3.60 Å. The moments within atomic spheres, whose radii are about 0.4 of each atom's shortest bond and so grow with it, are Gd1 6.79; Gd2 6.78 and −6.78 μB.", "This is the lowest state found from 55 collinear starts. On the structure relaxed from parallel spins, rougher runs with fewer k-points give the states these energies in meV per Gd, by the share of pairs that are opposed: 2/3 of Gd1–Gd2 at 3.58 Å, 2/3 at 4.05 Å and 1/3 of Gd1–Gd1 at 5.39 Å, −9.3; this order (2/3 of Gd1–Gd2 at 3.58 Å, 2/3 at 4.05 Å and none of Gd1–Gd1 at 5.39 Å), −9.3; half of Gd1–Gd2 at 3.58 Å, half at 4.05 Å and 2/3 of Gd1–Gd1 at 5.39 Å, −8.9; all of Gd1–Gd2 at 3.58 Å, all at 4.05 Å and none of Gd1–Gd1 at 5.39 Å, −6.7; parallel, 0. With the full k-points, and relaxed only where that promised a gain, this state lies 9.3 meV per Gd below parallel spins. Relaxing this order promised next to no gain, so its structure is the one to which the parallel start relaxed. The list leaves out further states, from −8.9 up.", "Band gap (PBE+D3): 3.16 eV, indirect, from H to Γ. Both edges belong to the spin of the positive moments. The least direct gap within one spin is 3.22 eV, at Γ."]}, "run_times": {"this_calculation": ["The learned potential PET-OMat, first guess at the structure, which DFT may not use (40 atoms): 10 s on 4 vCPUs (AMD EPYC).", "PBE+D3 single point, 5 runs (40 atoms, spin-polarised): from 13 s to 69 s (both of those: 3×3×3 k-mesh, light settings) on 4 vCPUs, summing to 2.9 min.", "PBE+D3 single point, 55 runs (spin-polarised): from 8 s to 1.7 min (both of those: 40 atoms, 3×3×3 k-mesh, light settings) on 16 vCPUs, summing to 21 min.", "PBE+D3 relaxation (40 atoms, 3×3×3 k-mesh, spin-polarised, 6 steps): 16 s on 16 vCPUs (AMD EPYC).", "PBE+D3 single point with band energies, 2 runs (40 atoms, 4×4×4 k-mesh, spin-polarised): 50 s (bands at 65 k-points) and 58 s (bands at 22 k-points) on 16 vCPUs.", "s-dftd3, D3 dispersion energies at several volumes (40 atoms): 1 s on 4 vCPUs (Intel Xeon).", "Together these used 6.4 vCPU-hours."]}}